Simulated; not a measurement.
{"formula": "Sr3Ag4Au4", "space_group": "Immm", "property": "orbital make-up of the electronic states", "method": {"name": "r²SCAN, with Löwdin's projections of the states", "program": "our DFT code", "known_error": "In our tests on 61 crystals, our DFT code and VASP agreed within 0.05 eV on a centre and 1 point on a share nine times in ten, but another choice of orbitals often changes a share by 10 to 60% of itself, and typically moves a centre by 0.1 eV, or by 0.3 for an early metal's d and 0.7 for a metal's p."}, "notes": ["Our DFT code projects the states on free atoms' orbitals, made orthogonal by Löwdin's method, and our own script averages over energy, so counts and shares are approximate.", "A shell's centre is the mean energy of the middle 80% of its filled states, over all its element's atoms, and its marks are the means around their 10% and 90% points. Its count includes its share of the bonds, so a formally empty shell has one too.", "Energies are from the Fermi level, and states are counted down to −12 eV. A shell may have gaps between its marks, so its centre is a mean and needn't be a level. Weight in a distant band can pull a mark far out, and the centre too.", "Densities of states are of both spins, and are converged to about 5%, except beside narrow peaks and in dips. Those at the Fermi level are averaged over about 0.1 eV, so beside a steep edge they take in its tail.", "The empty d shell of Sr is projected on for the shares, and not for the counts.", "The d shell of Sr is wide enough to take in part of the neighbours' states, so its weight at the Fermi level can be too high.", "These states are calculated without spin–orbit coupling, which would split Au 5d."], "caution": "Some of these results are doubtful; see the notes after them.", "structure": {"cell": {"a": 4.035, "b": 4.528, "c": 29.549}, "sites": [["Sr", "2a", 0, 0, 0], ["Sr", "4j", 0.5, 0, 0.3542], ["Ag", "4i", 0, 0, 0.2544], ["Ag", "4j", 0.5, 0, 0.0969], ["Au", "4i", 0, 0, 0.4534], ["Au", "4j", 0.5, 0, 0.1883]], "relaxed_in": "r²SCAN", "starting_structure": "a calculated one from the Alexandria database"}, "values": {"filled_shells": {"Ag 4d": {"electrons_per_atom": 9.9, "centre_eV": -4.72, "lower_mark_eV": -5.8, "upper_mark_eV": -3.3}, "Au 5d": {"electrons_per_atom": 9.8, "centre_eV": -4.45, "lower_mark_eV": -5.7, "upper_mark_eV": -3.3}}, "states_at_the_fermi_level_per_eV_per_atom": 0.32, "mean_states_per_eV_per_atom_in_ranges_from_the_fermi_level": {"−1.5 to 0 eV": 0.28, "−0.3 to 0 eV": 0.31, "0 to 0.3 eV": 0.3, "0 to 1.5 eV": 0.46}, "shares_at_the_fermi_level_percent": {"Sr 4d": 35, "Au 5d": 5, "Ag 4d": 4, "the rest": 56}, "states_at_the_fermi_level_per_eV_per_atom_of_its_element": {"Sr 4d": 0.41, "Ag 4d": 0.036, "Au 5d": 0.046}}, "ground_state": {"method": "r²SCAN", "program": "our DFT code", "energy_above_hull_meV_per_atom": 40, "magnetic_order": "none"}, "notes_on_the_results": {"notes": ["Within 1.5 eV of the Fermi level the density of states, per eV and atom and averaged over about 0.1 eV, is highest (0.60) at +1.45 eV. Within 1.5 eV of the Fermi level it is lowest (0.24) at −1.00 eV.", "The rest of the states lies in shells that aren't named, such as most elements' outer s, or in no orbital, as between the atoms. At the Fermi level it is so large that the named shells are a poor description. Most metals' empty p shells aren't projected on, so their neighbours' counts and shares take in part of that weight."]}, "run_times": {"this_property": ["Our DFT code, r²SCAN single point with density of states, 2 runs (11 atoms, 9×9×9 k-mesh, 17×17×17 k-mesh for the density of states): 92 to 98 s each on 16 vCPUs (AMD EPYC).", "Of these, the runs added for the analysis of the shells (methods run: r²SCAN) used 25 vCPU-minutes.", "Of these, the runs added for the analysis of the Fermi level (methods run: r²SCAN) used 26 vCPU-minutes.", "A calculation may also rest on runs that weren't added for it."]}}